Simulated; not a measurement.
{"formula": "V3O5", "space_group": "P2/c", "property": "Bader charges", "method": {"name": "r²SCAN+U (U = 1 eV on V), with Bader's analysis of the density", "program": "our DFT code", "known_error": "In our tests on over 100 crystals, our DFT code's and VASP's mean charges of an element differed by 0.01 e in the median, and by about 0.3 e at most, in perchlorates, where our DFT code's match a calculation with all the electrons."}, "notes": ["Sites are numbered by element in the order of the structure's list, and are given only where an element's atoms differ by 0.05 e or more.", "A Bader charge is not an oxidation state: in a salt it's usually smaller, and in an alloy it also counts how the atoms share the space.", "Our own script averages the atoms' charges, and gives any maximum of the density on a bond between two like atoms of a non-metal or metalloid to those atoms.", "The remaining notes are on the crystal's structure and ground state.", "In our tests on oxides, the gap in r²SCAN with a U missed measured ones by 0.5 eV on average, and was about as often too wide as too narrow.", "r²SCAN+U can choose the wrong magnetic order, or give one to a crystal that really has none."], "structure": {"cell": {"a": 9.862, "b": 5.083, "c": 6.96, "beta": 109.14}, "sites": [["V", "2a", 0, 0, 0], ["V", "2b", 0.5, 0.5, 0], ["V", "4g", 0.1301, 0.495, 0.4082], ["V", "4g", 0.3662, 0.0032, 0.0916], ["O", "2e", 0, 0.1853, 0.25], ["O", "2f", 0.5, 0.2951, 0.25], ["O", "4g", 0.0781, 0.3413, 0.6357], ["O", "4g", 0.1992, 0.15, 0.0345], ["O", "4g", 0.3142, 0.3404, 0.4777], ["O", "4g", 0.4181, 0.1509, 0.863]], "relaxed_in": "r²SCAN+U (U = 1 eV on V)", "starting_structure": "a measured one from the Crystallography Open Database"}, "values": {"mean_charges_e": {"V": 2.04, "O": -1.22}, "charges_of_unlike_sites_e": {"V1": 1.99, "V2": 1.98, "V3": 1.96, "V4": 2.16, "O1": -1.28, "O2": -1.26, "O3": -1.27, "O4": -1.13, "O5": -1.21, "O6": -1.24}, "mean_basin_volumes_Å3": {"V": 7.7, "O": 11.9}}, "ground_state": {"method": "r²SCAN+U", "program": "our DFT code", "energy_above_hull_meV_per_atom": 0, "magnetic_order": "ferromagnetic"}, "run_times": {"this_property": ["Our DFT code, r²SCAN+U single point with Bader charges (32 atoms, 120 k-points, spin-polarised): 1.7 min on 16 vCPUs (AMD EPYC)."]}}